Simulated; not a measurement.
{"formula": "Ca3CoIn3Sn2", "space_group": "P-62m", "property": "magnetic ordering temperature, exchange couplings and magnons", "method": {"name": "r²SCAN linear response, with a classical Monte Carlo", "program": "The DFT code and UppASD 6.0.2"}, "notes": ["The spins are turned slightly, with all the electrons free to relax, and the energy is mapped on E = −Σ J e·e over pairs of unit vectors, so a positive J favours parallel spins.", "The response is on a k-mesh of 245 points, with 192 empty bands and a smearing of 0.1 eV.", "The model leaves out anisotropy, which can hold a collinear order against a small gain.", "The Curie–Weiss temperature is much rougher than an ordering temperature, and can have the wrong sign where couplings compete.", "A coupling's neighbours are the number of such pairs that an atom of its first site has, on average.", "The values leave out spin–orbit coupling.", "The remaining notes are on the crystal's structure and ground state.", "r²SCAN puts the magnetic metals Cr, Fe and Co too low in energy beside many of their compounds, so one that has been made can seem unstable, most of all where that element is among its competing phases."], "caution": "Some of these results are doubtful; see the notes after them.", "values": {"neel_temperature_K": null, "mean_field_temperature_K": 610, "curie_weiss_temperature_K": -666, "model_keeps_the_order": false, "magnon_bandwidth_meV": null, "mean_spins_within_spheres_μB": {"Co": 1.37}, "chief_couplings": [{"pair": "Co–Co", "distance_Å": 3.94, "neighbours": 2, "spins": "opposed", "J_meV": -79.8}, {"pair": "Co–Co", "distance_Å": 7.88, "neighbours": 2, "spins": "parallel", "J_meV": -2.1}, {"pair": "Co–Co", "distance_Å": 8.08, "neighbours": 6, "spins": "67% opposed", "J_meV": -0.9}]}, "structure": {"cell": {"a": 8.078, "c": 3.939}, "sites": [["Ca", "3f", 0.3857, 0, 0], ["Co", "1a", 0, 0, 0], ["In", "3g", 0.7661, 0, 0.5], ["Sn", "2d", "1/3", "2/3", 0.5]], "relaxed_in": "r²SCAN", "starting_structure": "a calculated one from the Alexandria database"}, "ground_state": {"method": "r²SCAN", "program": "dft", "energy_above_hull_meV_per_atom": 121, "magnetic_order": "antiferromagnetic"}, "notes_on_the_results": {"notes": ["With all its spins parallel, the crystal lies 80 meV per spin above this order in r²SCAN, which is far less than in the model. So its spins don't follow the model, and none of these values can be relied on.", "In this calculation it is a metal.", "All of one atom's couplings add up to: Co +157 meV. In such a sum each counts as positive where it favours this order. The model fades them out between 7 and 14 Å, and each sum is of the faded ones, though the chief couplings are given whole. In the model, parallel spins lie 165 meV per spin above this order, with the structure held.", "Cooled in UppASD, the model ends in a spiral or canted state, 0.34 meV per spin below this order. That gain is 0.4% of the cooled state's energy. In that state the Co–Co pairs at 8.08 Å that are parallel in this order have a mean cosine of −0.50, and the Co–Co pairs at 8.08 Å that are opposed in this order have a mean cosine of −0.50.", "In a classical Monte Carlo (UppASD) the cooled state orders at 79 K, against 610 K in mean field. Since that state isn't the collinear order that was calculated, only the mean-field figure, which is nearly the same for both, is given as a value. Its couplings of over a twentieth of the strongest join the spins only into chains. The Monte Carlo's figure then rests on what little holds the order together, and on the shape of the sample that was simulated, so it isn't given as a value. Whether and where the real crystal orders would also depend on quantum fluctuations and on the anisotropy, which is left out.", "The remaining notes are on the crystal's structure and ground state.", "Only some starts reach its moments, and DFT often gives such a metal moments that the real one lacks, so this one's may not be real."]}, "run_times": {"this_property": ["r²SCAN single point (18 atoms, 32 k-points, spin-polarised, light settings): 51 s on 4 vCPUs (Intel Xeon).", "r²SCAN single point with exchange couplings (18 atoms, 245 k-points, spin-polarised): 20 min on 16 vCPUs (AMD EPYC).", "UppASD, classical Heisenberg Monte Carlo temperature scan with the model's ground state (2 spins and 42 couplings per cell, supercells of some thousands of spins): 31 s on 16 vCPUs (AMD EPYC).", "Together these used 5.5 vCPU-hours."]}}